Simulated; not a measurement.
{"formula": "MgZnSe2", "space_group": "Pmc2_1", "property": "point defect", "of": {"defect": "Zn on Se's site", "site": ["Se", "2b", 0.5, 0.3436, 0.8662]}, "method": {"name": "HSE06 supercell at one k-point, with the atoms held where r²SCAN+rVV10 left them after a search in PBEsol, and corrected for its size", "program": "VASP 6.6.1, with our DFT code for the band gap and the permittivities, and pydefect 0.10.1 for the correction"}, "notes": ["Charges from +2 to −4 were calculated, in a supercell of 48 atoms whose images lie 9.8 Å apart. There, at one mean-value k-point, away from Γ, VASP relaxed 24 defect structures with PBEsol, and then, with r²SCAN+rVV10, the best at each charge that the defect held. A relaxation stops, often at its first step in the second functional, once it is predicted to gain under 4 meV more in the first or 8 meV in the second, and that gain is counted. One that runs out of steps may have up to 50 meV left. The size correction (after Kumagai and Oba) uses a static permittivity of 7.6 to 8.1 by axis. Of two sites it is on the one that is lowest at a charge of −4, by 0.28 eV in PBEsol. Its other charges were started only there, and on another site its levels may differ.", "Only the nearest neighbours are listed, so longer bonds may be left out.", "The remaining notes are on the crystal's structure and ground state.", "The gap in r²SCAN+rVV10 is typically 20 to 30% too narrow, by our tests."], "caution": "Some of these results are doubtful; see the notes after them.", "structure": {"cell": {"a": 4.081, "b": 7.11, "c": 6.685}, "sites": [["Mg", "2a", 0, 0.1706, 0], ["Zn", "2b", 0.5, 0.3363, 0.4994], ["Se", "2a", 0, 0.1738, 0.3841], ["Se", "2b", 0.5, 0.3436, 0.8662]], "relaxed_in": "r²SCAN+rVV10", "starting_structure": "a calculated one from the Alexandria database"}, "values": {"host_band_gap_eV": 3.0, "stable_charges": [2, 1, 0, -1], "further_charges_may_be_stable": true, "transition_levels": [{"charges": "+2/+1", "above_valence_band_eV": 1.61, "below_conduction_band_eV": 1.39}, {"charges": "+1/0", "above_valence_band_eV": 2.03, "below_conduction_band_eV": 0.97}, {"charges": "0/-1", "above_valence_band_eV": 2.86, "below_conduction_band_eV": 0.14}]}, "ground_state": {"method": "r²SCAN+rVV10", "program": "our DFT code", "energy_above_hull_meV_per_atom": 27, "magnetic_order": "none"}, "notes_on_the_results": {"notes": ["VASP then ran HSE06 on five of the defect's structures and on the perfect cell, with the atoms held. Those are the states that were stable in r²SCAN or might become so, and the hybrid hasn't tested any other charge. The valence-band top is the perfect cell's highest level, moved by r²SCAN's step from its k-point to the true top, and the gap of 3.0 eV is HSE06's by our DFT code.", "As the Fermi level rises through the gap, the defect's charge seems to go from +2 to +1, then 0, then −1. (+2/+1) lies 1.61 eV above the valence-band top and 1.39 eV below the conduction-band bottom. (+1/0) lies 2.03 eV above the valence-band top and 0.97 eV below the conduction-band bottom. (0/−1) lies 2.86 eV above the valence-band top and 0.14 eV below the conduction-band bottom.", "Counting from the valence-band top, the study from r²SCAN+rVV10's energies, in the same gap, has (+2/+1) at 1.39 eV; (+1/0) at 1.92 eV; (0/−1) at 2.70 eV.", "At a charge of −1, with one unpaired electron and 43% of the atoms' spin on two Zn, it has 2 Zn at 2.30 to 2.33 Å and 2 Mg at 2.67 Å, where Se had 2 Zn at 2.45 Å and 2 Mg at 2.55 Å, and lies 0.5 Å off the site. At a charge of 0, it has 2 Zn at 2.31 to 2.39 Å and 2 Mg at 2.85 Å, where Se had 2 Zn at 2.45 Å and 2 Mg at 2.55 Å, and lies 0.5 Å off the site. At a charge of +1, with one unpaired electron and 65% of the atoms' spin on three Zn, it has 2 Zn at 2.45 to 2.51 Å and 2 Mg at 3.00 Å, where Se had 2 Zn at 2.45 Å and 2 Mg at 2.55 Å, and lies 0.5 Å off the site. At a charge of +2, it has 2 Zn at 2.75 to 2.78 Å and 2 Mg at 3.11 to 3.20 Å, where Se had 2 Zn at 2.45 Å and 2 Mg at 2.55 Å, and lies 0.6 Å off the site.", "The study in r²SCAN has these doubts, which the hybrid hasn't tested. A separate search, for the crystal's doping limits, found this defect lower, with a formation energy at the valence-band top of −0.25 eV at a charge of +4, though perhaps on another site. So a stable charge or a level may be missing or wrong here.", "HSE06 often makes so wide a gap too narrow, by a few tenths of an eV or, in the widest, by over 2 eV, so levels may lie further from one edge or both than is given, and one just inside the true gap may be missed.", "Another form of this crystal is 3 meV per atom lower, so this one may be unstable to a distortion that this supercell can't hold."], "on_the_method": {"known_error": "This sort of defect wasn't checked systematically, but donors' levels deeper than 0.1 eV were 0.3 eV from measured ones on average, and anion vacancies' 0.5 eV."}}, "run_times": {"this_property": ["Our DFT code, r²SCAN single point, 2 runs (8 atoms): 7 s (54 k-points) and 10 s (192 k-points) on 4 vCPUs (AMD EPYC).", "Our DFT code, r²SCAN single point with band energies, 2 runs (8 atoms, 54 k-points): 8 s (bands at 4 k-points) and 16 s (bands at 78 k-points) on 4 vCPUs (AMD EPYC).", "Our DFT code, HSE06 single point (8 atoms, 54 k-points): 43 s on 16 vCPUs (Intel Xeon).", "Our DFT code, r²SCAN single point with band energies (8 atoms, 108 k-points, bands at 4 k-points): 7 s on 4 vCPUs (AMD EPYC).", "Our DFT code, r²SCAN DFPT Γ-point phonons, permittivity and Born charges with their ground state (8 atoms, 90 k-points, further k-points of its own for the field's response): 95 s on 16 vCPUs (Intel Xeon).", "pydefect, finite-size charge corrections, 30 runs: 1 to 3 s each on 4 vCPUs (AMD EPYC), summing to 59 s.", "Its runs, timed or not, include those on the perfect crystal, and the semilocal search for the defect's structures."]}}